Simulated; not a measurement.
{"formula": "Cu2PtO4", "space_group": "C2/m", "property": "Bader charges", "method": {"name": "r²SCAN+U (U = 3 eV on Cu), with Bader's analysis of the density", "program": "our DFT code", "known_error": "In our tests on over 100 crystals, our DFT code's and VASP's mean charges of an element differed by 0.01 e in the median, and by about 0.3 e at most, in perchlorates, where our DFT code's match a calculation with all the electrons."}, "notes": ["Sites are numbered by element in the order of the structure's list, and are given only where an element's atoms differ by 0.05 e or more.", "A Bader charge is not an oxidation state: in a salt it's usually smaller, and in an alloy it also counts how the atoms share the space.", "Our own script averages the atoms' charges, and gives any maximum of the density on a bond between two like atoms of a non-metal or metalloid to those atoms.", "The values leave out spin–orbit coupling.", "The remaining notes are on the crystal's structure and ground state.", "In our tests on ten oxides and oxychlorides of divalent Cu, the gap in r²SCAN with a U missed measured ones by 0.4 eV on average, and was from 1.0 too narrow to 0.4 too wide.", "r²SCAN+U can choose the wrong magnetic order, or give one to a crystal that really has none.", "Where Cu is beyond divalent, the gap and the moments can be false: r²SCAN with a U gave both to LaCuO₃, whose films are paramagnetic metals (Wang et al., arXiv:2504.07369, 2025)."], "values": {"mean_charges_e": {"Cu": 1.19, "Pt": 1.63, "O": -1.0}, "charges_of_unlike_sites_e": {"O1": -1.04, "O2": -0.96}, "mean_basin_volumes_Å3": {"Cu": 10.2, "Pt": 12.9, "O": 11.0}}, "structure": {"cell": {"a": 10.623, "b": 3.242, "c": 4.863, "beta": 112.32}, "sites": [["Cu", "4i", 0.3066, 0, 0.3341], ["Pt", "2a", 0, 0, 0], ["O", "4i", 0.1423, 0, 0.4136], ["O", "4i", 0.4017, 0, 0.0793]], "relaxed_in": "r²SCAN+U (U = 3 eV on Cu)", "starting_structure": "a calculated one from the Alexandria database"}, "ground_state": {"method": "r²SCAN+U", "program": "our DFT code", "energy_above_hull_meV_per_atom": 103, "magnetic_order": "antiferromagnetic"}, "run_times": {"this_property": ["Our DFT code, r²SCAN+U single point with Bader charges (14 atoms, 648 k-points, spin-polarised): 43 s on 16 vCPUs (AMD EPYC)."]}}